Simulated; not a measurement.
{"formula": "Ba4Bi3InO12", "space_group": "Im-3m", "property": "band gap", "method": {"name": "HSE06, without phonons or spin–orbit coupling, but for the values that name the coupling", "program": "dft", "known_error": "In our tests HSE06 closed several narrow gaps, of up to 0.3 eV, and an optical one of 0.75 eV. A zero can also be false where the real crystal has a lower symmetry."}, "notes": ["The calculation keeps the crystal's symmetry, so it could miss a gap that needs orbitals or charges to order, or atoms to pair."], "caution": "The crystal's structure or ground state is in some doubt; see the notes after the results.", "structure": {"cell": {"a": 8.604}, "sites": [["Ba", "8c", 0.25, 0.25, 0.25], ["Bi", "6b", 0, 0.5, 0.5], ["In", "2a", 0, 0, 0], ["O", "12d", 0.25, 0, 0.5], ["O", "12e", 0.2508, 0, 0]], "relaxed_in": "r²SCAN", "starting_structure": "a calculated one from the Alexandria database"}, "values": {"band_gap_eV": 0.0, "band_gap_with_spin_orbit_eV": 0.0}, "ground_state": {"method": "r²SCAN", "program": "dft", "energy_above_hull_meV_per_atom": 13, "band_gap_eV": 0.0, "band_gap_with_spin_orbit_eV": 0.0, "magnetic_order": "none"}, "notes_on_the_results": {"notes": ["When HSE06 is made self-consistent with spin–orbit coupling, there is still no gap.", "The remaining notes are on the crystal's structure and ground state.", "By the formula's charges, its Bi has a partly filled s shell, so in the real crystal those ions may split into two valences and open a gap. In our tests BaBiO₃, SrBiO₃ and BiO₂ were metals with one Bi site, but had gaps in lower forms with two."]}, "run_times": {"this_property": ["HSE06 single point with band energies (20 atoms, 4×4×4 k-mesh, bands at 2 k-points): 94 s on 16 vCPUs (AMD EPYC).", "r²SCAN+SOC single point with band energies (20 atoms, 5×5×5 k-mesh, with a search for the band edges over many further k-points): 37 s on 16 vCPUs (AMD EPYC).", "HSE06+SOC single point with band energies (20 atoms, 4×4×4 k-mesh, bands at 1 k-point): 7.5 min on 32 vCPUs (AMD EPYC).", "Together these used 4.6 vCPU-hours."]}}